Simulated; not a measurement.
{"formula": "SnAs4Se7", "space_group": "P-3m1", "property": "refractive index and optical absorption", "method": {"name": "r²SCAN+rVV10 by independent particles, moved to HSE06's gap, without excitons, local fields, phonons or spin–orbit coupling", "program": "dft", "known_error": "In our tests on 54 crystals with direct gaps over 1.2 eV, it missed the refractive index measured below the gap by 3% on average, while Abbe numbers were about a quarter too high, and absorption near the edge was often only half the measured."}, "notes": ["Local fields would lower the index and the absorption most for light polarised perpendicular to its layers. In our tests on four layered semiconductors, that index less the one within the layers was 0.2 to 0.6 too high, so a large birefringence may be half the real one, and a small one many times too small or of the wrong sign."], "caution": "Some of these results are doubtful; see the notes after them.", "values": {"refractive_index_at_long_wavelengths": 5.61, "electronic_permittivity": 31.5, "refractive_index_at_589_nm": 6.47, "refractive_index_at_589_nm_by_polarisation": {"across c": 5.86, "along c": 7.72}, "birefringence_at_long_wavelengths": 0.45, "birefringence_at_589_nm": 1.859, "abbe_number": null, "onset_of_direct_absorption_at_1_per_μm_eV": 0.72, "onset_above_band_gap_eV": 0.23, "onset_of_direct_absorption_at_10_per_μm_eV": 1.13, "direct_absorption_at_589_nm_per_μm": 76, "efficiency_of_an_ideal_solar_cell_0.5_μm_thick_by_direct_absorption_percent": 12.6}, "structure": {"cell": {"a": 3.837, "c": 22.207}, "sites": [["Sn", "1a", 0, 0, 0], ["As", "2d", "1/3", "2/3", 0.1644], ["As", "2d", "1/3", "2/3", 0.4222], ["Se", "1b", 0, 0, 0.5], ["Se", "2c", 0, 0, 0.2275], ["Se", "2d", "1/3", "2/3", 0.6422], ["Se", "2d", "1/3", "2/3", 0.9148]], "relaxed_in": "r²SCAN+rVV10", "starting_structure": "a calculated one from the Alexandria database"}, "ground_state": {"method": "r²SCAN+rVV10", "program": "dft", "energy_above_hull_meV_per_atom": 66, "magnetic_order": "none"}, "notes_on_the_results": {"notes": ["Every transition is moved up by 0.18 eV, which makes the least direct gap 0.62 eV, as in HSE06. The band gap in HSE06 is 0.49 eV, and without phonons nothing is absorbed between the two.", "The transition across r²SCAN+rVV10's least direct gap, at A, is weak: its Kane energy 2|p|²/m is 0.36 eV, as a mean over polarisations (0.00 across c and 1.1 along c). The first transition at that point whose mean Kane energy is 1 eV or more lies 0.46 eV higher.", "Up to 8 eV, the mean ε₂, smoothed, has a peak of 51 at 2.3 eV.", "Light of 589 nm lies above the direct gap, so the index there is the real part of a complex one, which we haven't tested and which can change fast with the wavelength. The mean index doesn't rise from 656 nm to 486, where it is 6.10 and 4.94, so it has no Abbe number.", "Sunlight (AM1.5G) offers 66.8 mA/cm² above the band gap of 0.49 eV, of which a film 500 nm thick on a mirror, with no reflection at its front, absorbs 59.6 by direct transitions. With only the radiative loss of a perfect absorber with that gap, a film's efficiency would be 12.6%.", "Spin–orbit coupling, which is left out, narrows the least direct gap by 0.06 eV, and may move the onsets by as much.", "The onsets share the error of HSE06's gap. In our tests on 27 semiconductors to which it gave under 1 eV, HSE06 missed the measured gap by 0.2 eV on average.", "The remaining notes are on the crystal's structure and ground state.", "In r²SCAN+rVV10, a gap as narrow as this crystal's is often half the real one, or less."]}, "run_times": {"this_property": ["HSE06 single point with band energies (12 atoms, 98 k-points, bands at 7 k-points): 90 s on 16 vCPUs (AMD EPYC).", "r²SCAN+rVV10 single point with independent-particle optics, 2 runs (12 atoms, 144 k-points): 41 s (1 k-point for the optics, 16 empty bands) and 7.6 min (53 empty bands) on 4 vCPUs (AMD EPYC).", "Together these used 57 vCPU-minutes."]}}